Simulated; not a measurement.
{"title": "On bare monoclinic ZrO₂(-111), SOCl₂ hands one Cl to one Zr atom, while the rest of it bonds to an O atom", "sort": "barrier of a ligand's transfer to an oxide", "process": "A model of a step in thermal atomic layer etching. Materials and reagents are varied systematically, so this pair needn't be a known or workable etch.", "equation": "O* + SOCl₂ → O–SOCl* + Cl*", "notation": "A star marks what is bound to the surface. Each gas is the one written molecule, though some would condense or form dimers, as those of Al and Ga do strongly.", "surface": "bare monoclinic ZrO₂(-111). The reacting atom is one of the top Zr atoms, chosen for its low coordination. It starts with 6 O as neighbours. Only paths that hand the ligand to that atom were searched.", "series": [{"series": "On oxides, SOCl₂ hands one Cl to a metal atom, while the rest of it bonds to an O atom", "what_changes": "the surface", "here": "bare monoclinic ZrO₂(-111)"}, {"series": "On bare monoclinic ZrO₂(-111), a reagent hands one Cl to one Zr atom, while the rest of it bonds to an O atom", "what_changes": "the reagent", "here": "SOCl₂"}], "method": {"slab": "The slab was cut from the bulk crystal, with 3 trilayers, of which the lowest is held. Its back is bare and relaxed. For this record DFT relaxed all but the 36 held atoms of the slab's 108 (Zr₃₆O₇₂), in a periodic cell of 11.97 by 12.18 Å at 114° (1.33 nm²) that is 27.5 Å high.", "dft": "Plane-wave PAW DFT, with a cutoff of 540 eV (around which the plane waves fade out), the Γ point alone, Gaussian smearing of 0.02 eV and a dipole correction. Each gas is one molecule in a box, at the same cutoff. Structures were converged on r²SCAN+rVV10's own forces, to 0.03 eV/Å unless a doubt says otherwise, by our optimiser, in which a learned potential only chooses the next point. Each energy is then a single point with a search for lower electronic states, magnetic ones included. The values in HSE06-D3(BJ), rev-vdW-DF2, RPBE and ωB97M-V are such single points on r²SCAN+rVV10's structures, and not those methods' own minima or saddles. RPBE has no dispersion term, so can put a state that dispersion binds, as it does a large adsorbed molecule, far too high.", "search": "Paths were searched with the potential PET-MAD (PET-MAD-S 1.6, learned from r²SCAN without spin), with D3(BJ) added. From 16 choices of reacting atoms it relaxed 259 poses with the bonds half made, tried to climb from 40 of them to saddles, and drove the bonds from 20 other starts, and found 14 paths, repeats included. The choices were of these sorts: S goes to a bridging O of the same Zr atom; S goes to a bridging O that isn't bonded to that Zr atom. 4 of the lowest paths were then tried in DFT. The record gives one that runs downhill from the gas if there is one, and otherwise the lowest, preferring those without side reactions. Each saddle has a negative curvature in DFT, and was followed down on both sides. A lower path, or another reaction altogether, may exist.", "zero_point_terms": "They are harmonic, from the vibrations of 12 atoms at and around the reacting bonds, with all the others held.", "warnings": "The optimiser's points go through the program's interface for dynamics, which can warn of a trajectory's energy whenever the search jumps to an unrelated structure. A real change of electronic state at a given structure shows against its single point, and is then listed as a doubt."}, "known_errors": ["This sort of step hasn't been checked against measurements on surfaces.", "A search with twice the effort and another seed led DFT to a highest saddle or a product over 0.1 eV lower in 8 of 28 repeated cases (by up to 1.19 eV), and to another sort of outcome in 3. On bare oxides alone, it found a lower one in 4 of 7. A finer k-mesh changed 14 cases' energies by 0.003 eV on average (0.4% of their mean size), and by at most 0.01.", "Molecules and crystals passed our check of the changes between like cases, against measured or tabulated enthalpies, which include the vibrations that these energies lack. r²SCAN+rVV10's mean errors, with their shares of the enthalpies' mean size, were 0.17 eV (5%) for 19 sublimations of halides, 0.10 eV (9%) for 13 gaseous dimers and adducts, 0.31 eV (33%) for 9 gas reactions that each exchange two to four F for Cl (half of it from InF₃ alone) and 0.33 eV (35%) for 4 reactions that form gaseous acetylacetonates. In the first two groups its values mostly lie above the enthalpies. On r²SCAN+rVV10's structures the four shares were 4, 8, 50 and 52% in HSE06-D3(BJ); 11, 10, 39 and 46% in rev-vdW-DF2; 43, 42, 41 and 53% in RPBE; 4, 5, 35 and 24% in ωB97M-V.", "Energies are electronic ones, extrapolated to no smearing, with no zero-point, thermal or entropy terms and no spin–orbit coupling. They hold for this slab and coverage, and the slab's size wasn't varied for this case.", "Products in which the halogen has also taken the site of one of the surface's O weren't sought, so the series leave out the few that turned up. "], "reacting_bonds": {"site_and_mechanism": "S goes to a bridging O of the same Zr atom", "bonds_to_form": ["Cl112–Zr99", "S109–O106"], "bonds_to_break": ["S109–Cl112"], "bonds_free_to_break_or_stay": ["O106–Zr99"]}, "outcome": "One saddle was found on the path.", "values": [{"quantity": "barrier", "definition": "The energy of the saddle less that of the path's start.", "eV": {"r²SCAN+rVV10": 0.06, "HSE06-D3(BJ)": 0.08, "rev-vdW-DF2": 0.07, "RPBE": 0.1, "ωB97M-V": 0.1}, "agreement": "The slab's 4 methods with dispersion span 0.04 eV.", "zero_point_term_to_add_eV": {"r²SCAN+rVV10": 0.0}}, {"quantity": "saddle's energy from the gas", "definition": "The energy of the saddle less that of the reactants apart. It's negative where the saddle lies below the gas's level.", "eV": {"r²SCAN+rVV10": -1.17, "HSE06-D3(BJ)": -1.23, "rev-vdW-DF2": -0.91, "RPBE": 0.28, "ωB97M-V": -1.1}, "agreement": "The slab's 4 methods with dispersion agree on the sign, and span 0.32 eV, or 27% of r²SCAN+rVV10's value. RPBE, without dispersion, has the opposite sign to r²SCAN+rVV10.", "zero_point_term_to_add_eV": {"r²SCAN+rVV10": 0.03}}, {"quantity": "reverse barrier", "definition": "The energy of the saddle less that of the path's end.", "eV": {"r²SCAN+rVV10": 2.07, "HSE06-D3(BJ)": 2.13, "rev-vdW-DF2": 1.8, "RPBE": 1.5, "ωB97M-V": 2.4}, "agreement": "The slab's 4 methods with dispersion span 0.60 eV, or 29% of r²SCAN+rVV10's value.", "zero_point_term_to_add_eV": {"r²SCAN+rVV10": -0.04}}, {"quantity": "largest rise", "definition": "Each method's own largest rise from one state to a later one, between the reactants and the products, among the states that it calculated. In r²SCAN+rVV10 it's from the path's start to the saddle.", "eV": {"r²SCAN+rVV10": 0.06, "HSE06-D3(BJ)": 0.08, "rev-vdW-DF2": 0.07, "RPBE": 0.28, "ωB97M-V": 0.1}, "agreement": "The slab's 4 methods with dispersion span 0.04 eV.", "zero_point_term_to_add_eV": {"r²SCAN+rVV10": 0.0}}, {"quantity": "adsorption energy", "definition": "The energy of the path's start less that of the reactants apart. It's negative where the gas binds. That state is a chemically bound adduct, with S109–O106 formed. Only places near the reacting sites were searched.", "eV": {"r²SCAN+rVV10": -1.23, "HSE06-D3(BJ)": -1.31, "rev-vdW-DF2": -0.98, "RPBE": 0.18, "ωB97M-V": -1.2}, "agreement": "The slab's 4 methods with dispersion agree on the sign, and span 0.33 eV, or 27% of r²SCAN+rVV10's value. RPBE, without dispersion, has the opposite sign to r²SCAN+rVV10.", "zero_point_term_to_add_eV": {"r²SCAN+rVV10": 0.03}}, {"quantity": "reaction energy", "definition": "The energy of the path's end less that of the reactants apart. It's negative where the step releases energy. The product is the minimum in which this path ends, and may not be the lowest.", "eV": {"r²SCAN+rVV10": -3.24, "HSE06-D3(BJ)": -3.36, "rev-vdW-DF2": -2.71, "RPBE": -1.22, "ωB97M-V": -3.5}, "agreement": "The slab's 4 methods with dispersion agree on the sign, and span 0.79 eV, or 24% of r²SCAN+rVV10's value. RPBE, without dispersion, has the same sign as r²SCAN+rVV10.", "zero_point_term_to_add_eV": {"r²SCAN+rVV10": 0.06}}], "rate_constants": {"about": "log₁₀ of rates in s⁻¹ over one saddle at one site, by harmonic transition-state theory. Each takes its method's energies, and r²SCAN+rVV10's quantum vibrations of the atoms that the zero-point terms cover, with those under 50 cm⁻¹ raised to that. The spread is that of the methods with dispersion. It isn't the whole error, since tunnelling, other paths, anharmonic motion and the other atoms' entropy are left out. None is given where a barrier is too low for the theory, or from a molecule that the method binds by under 3kT. They haven't been checked against measurements, and aren't rates of growth or etching.", "tables": [{"of": "From the path's start over the saddle. The molecule can desorb instead, so this doesn't rank gases by how readily they react.", "rates": [{"celsius": 150, "log10_per_second": {"r²SCAN+rVV10": 11.8, "HSE06-D3(BJ)": 11.5, "rev-vdW-DF2": 11.6, "RPBE": null, "ωB97M-V": 11.4}, "spread_in_decades": 0.4}, {"celsius": 250, "log10_per_second": {"r²SCAN+rVV10": 11.9, "HSE06-D3(BJ)": 11.7, "rev-vdW-DF2": 11.8, "RPBE": null, "ωB97M-V": 11.6}, "spread_in_decades": 0.3}, {"celsius": 350, "log10_per_second": {"r²SCAN+rVV10": 12.0, "HSE06-D3(BJ)": 11.8, "rev-vdW-DF2": 11.9, "RPBE": null, "ωB97M-V": 11.7}, "spread_in_decades": 0.3}]}, {"of": "Backwards from the path's end over the saddle.", "rates": [{"celsius": 150, "log10_per_second": {"r²SCAN+rVV10": -11.6, "HSE06-D3(BJ)": -12.3, "rev-vdW-DF2": -8.4, "RPBE": -4.8, "ωB97M-V": -15.5}, "spread_in_decades": 7.1}, {"celsius": 250, "log10_per_second": {"r²SCAN+rVV10": -6.9, "HSE06-D3(BJ)": -7.5, "rev-vdW-DF2": -4.3, "RPBE": -1.4, "ωB97M-V": -10.1}, "spread_in_decades": 5.8}, {"celsius": 350, "log10_per_second": {"r²SCAN+rVV10": -3.8, "HSE06-D3(BJ)": -4.2, "rev-vdW-DF2": -1.6, "RPBE": 0.9, "ωB97M-V": -6.4}, "spread_in_decades": 4.8}]}]}, "notes": ["The ligand lands beside the reacting atom, on Zr89 and Zr84, and not Zr99.", "A separate search over sites and conformers found no product of this equation alone that lies more than 0.05 eV below this path's.", "In the potential, 2 of the 14 paths that were found reached the product with no saddle.", "The bond S109–O106 is already made at the path's start, so the reagent is chemically bound there. DFT relaxed the hovering gas straight into that adduct."], "states": {"about": "All of these are r²SCAN+rVV10's, unless a key names another method. An atom's number is its place in the cell, and a bonded neighbour is any atom within about 1.3 times the sum of the covalent radii, which at a saddle can be a mere contact. Energies count from the surface before the step, with any arriving gas far away. An imaginary wavenumber is from DFT's curvature along a direction that the optimiser's model gave, so its size is a lower limit. A slab's gap and edges are those of the whole thin slab at its k-points, surface states and underside included, so they aren't the material's own. Where a molecule has no bound empty level, its LUMO is a state of its box. The dipole is the whole cell's, and is positive where its positive end is on top.", "in_order": [{"state": "the surface before the step", "is": "a minimum", "lengths_Å": {"O106–Zr99": 1.98}, "bonded_neighbours_Å": {"Zr99": "O106 1.98, O75 2.00, O96 2.13, O78 2.26, O105 2.27, O102 2.28", "O106": "Zr82 1.98, Zr99 1.98"}, "bader_charges_e": {"Zr99": 2.65, "O106": -1.21}, "gap_eV": {"r²SCAN+rVV10": 4.17, "HSE06-D3(BJ)": 5.26}, "band_edges_from_the_vacuum_eV": {"r²SCAN+rVV10": {"highest_filled": -6.88, "lowest_empty": -2.71}, "HSE06-D3(BJ)": {"highest_filled": -7.57, "lowest_empty": -2.31}}, "dipole_e_Å": 0.0}, {"state": "the arriving gas", "is": "a molecule of SOCl₂", "lengths_Å": {"S109–Cl112": 2.09}, "bonded_neighbours_Å": {"S109": "O110 1.44, Cl111 2.09, Cl112 2.09", "Cl112": "S109 2.09"}, "bader_charges_e": {"S109": 1.76, "Cl112": -0.27}, "homo_lumo_gap_eV": {"r²SCAN+rVV10": 4.44, "HSE06-D3(BJ)": 5.38}}, {"state": "the path's start", "is": "a minimum", "energy_eV": -1.23, "lengths_Å": {"Cl112–Zr99": 2.74, "S109–O106": 1.77, "S109–Cl112": 2.25, "O106–Zr99": 2.19}, "bonded_neighbours_Å": {"Zr99": "O96 2.05, O75 2.06, O78 2.15, O106 2.19, O105 2.23, O102 2.27, Cl112 2.74", "O106": "S109 1.77, Zr82 2.12, Zr99 2.19", "S109": "O110 1.49, O106 1.77, Cl112 2.25, Cl111 2.30", "Cl112": "S109 2.25, Zr99 2.74"}, "bader_charges_e": {"Zr99": 2.67, "O106": -1.2, "S109": 1.88, "Cl112": -0.36, "sum over the atoms from the gas": -0.27}, "gap_eV": {"r²SCAN+rVV10": 2.36, "HSE06-D3(BJ)": 3.28}, "dipole_e_Å": -0.77, "other_bonds_since_the_reactants": "Zr88–O110 formed"}, {"state": "the saddle", "is": "a saddle", "energy_eV": -1.17, "lengths_Å": {"Cl112–Zr99": 2.57, "S109–O106": 1.64, "S109–Cl112": 2.56, "O106–Zr99": 2.29}, "angles_deg": {"S109–Cl112–Zr99": 83, "O106–Zr99–Cl112": 68, "Cl112–S109–O106": 77, "Zr99–O106–S109": 118}, "imaginary_wavenumber_per_cm": 122, "bonded_neighbours_Å": {"Zr99": "O96 2.05, O75 2.10, O78 2.13, O105 2.20, O102 2.28, O106 2.29, Cl112 2.57", "O106": "S109 1.64, Zr82 2.18, Zr99 2.29", "S109": "O110 1.49, O106 1.64, Cl111 2.33, Cl112 2.56", "Cl112": "S109 2.56, Zr99 2.57"}, "bader_charges_e": {"Zr99": 2.66, "O106": -1.29, "S109": 2.03, "Cl112": -0.49, "sum over the atoms from the gas": -0.2}, "gap_eV": {"r²SCAN+rVV10": 1.79, "HSE06-D3(BJ)": 2.69}, "dipole_e_Å": -0.88, "other_bonds_since_the_reactants": "Zr88–O110 formed"}, {"state": "the path's end", "is": "a minimum", "energy_eV": -3.24, "lengths_Å": {"Cl112–Zr99": 3.14, "S109–O106": 1.52, "S109–Cl112": 5.15, "O106–Zr99": 2.43}, "bonded_neighbours_Å": {"Zr99": "O78 2.05, O75 2.07, O96 2.09, O102 2.18, O105 2.19, O106 2.43, Cl111 2.97, Cl112 3.14", "O106": "S109 1.52, Zr82 2.30, Zr99 2.43", "S109": "O110 1.47, O106 1.52, Cl111 2.20", "Cl112": "Zr89 2.54, Zr99 3.14, Zr84 3.17"}, "bader_charges_e": {"Zr99": 2.67, "O106": -1.39, "S109": 2.29, "Cl112": -0.71, "sum over the atoms from the gas": -0.11}, "gap_eV": {"r²SCAN+rVV10": 3.15, "HSE06-D3(BJ)": 4.17}, "dipole_e_Å": -0.07, "other_bonds_since_the_reactants": "Zr84–Cl112, Zr88–O110, Zr89–Cl112 and Zr99–Cl111 formed"}]}, "structures": {"about": "Positions in Å of the reacting groups and the atoms that hold them, with the vacuum along +z. The minima and saddles are r²SCAN+rVV10's. The slab is periodic in its plane, so two bonded atoms may be printed a cell apart.", "the path's start": "O75 -0.30 2.61 12.38; O78 -3.04 3.62 12.66; Zr82 1.52 1.76 13.25; Zr84 -4.25 5.55 13.36; Zr88 2.01 5.70 13.48; Zr89 -4.29 2.03 13.39; O96 -0.02 5.16 13.57; Zr99 -1.29 3.58 13.91; O102 -2.41 1.64 14.28; O105 -2.38 5.48 14.31; O106 0.53 2.77 14.83; S109 1.15 3.62 16.26; O110 1.78 4.75 15.53; Cl111 1.54 4.62 18.30; Cl112 -1.02 4.09 16.58", "the saddle": "O75 -0.28 2.60 12.41; O78 -3.05 3.62 12.67; Zr82 1.53 1.74 13.23; Zr84 -4.25 5.56 13.36; Zr88 2.01 5.70 13.48; Zr89 -4.29 2.02 13.38; O96 -0.02 5.15 13.59; Zr99 -1.32 3.60 13.93; O102 -2.40 1.61 14.24; O105 -2.39 5.50 14.29; O106 0.59 2.79 14.89; S109 1.19 3.58 16.20; O110 1.79 4.76 15.53; Cl111 1.14 4.72 18.23; Cl112 -1.34 3.81 16.49", "the path's end": "O75 -0.23 2.69 12.43; O78 -3.00 3.63 12.66; Zr82 1.58 1.74 13.18; Zr84 -4.25 5.55 13.39; Zr88 2.03 5.73 13.45; Zr89 -4.28 2.09 13.48; O96 0.03 5.15 13.67; Zr99 -1.37 3.60 13.90; O102 -2.19 1.60 14.15; O105 -2.34 5.53 14.28; O106 0.61 2.73 15.01; S109 1.16 3.58 16.15; O110 1.89 4.74 15.62; Cl111 -0.82 4.34 16.73; Cl112 -3.96 3.36 15.66"}, "run_times": ["search for a molecule's low forms with the learned potential OrbMol-v2 (4 atoms): 10 s on 8 vCPUs (AMD EPYC).", "search for the step's paths with the learned potential PET-MAD and D3(BJ) (112 atoms): 6,009 s on 16 vCPUs (AMD EPYC).", "r²SCAN+rVV10 relaxation, with the learned potential PET-MAD choosing the steps, 9 runs (108 to 112 atoms): 42 to 126 s each on 16 vCPUs (AMD EPYC, Intel Xeon).", "r²SCAN+rVV10 single point, with a search for lower electronic states, 12 runs (108 to 112 atoms): 70 to 386 s each on 16 vCPUs (AMD EPYC, Intel Xeon).", "r²SCAN+rVV10 relaxation of a molecule in the DFT code, with the learned potential PET-MAD choosing the steps (4 atoms): 15 s on 8 vCPUs (AMD EPYC).", "r²SCAN+rVV10 single point of a molecule in the DFT code, with a search for lower electronic states (4 atoms): 20 s on 8 vCPUs (AMD EPYC).", "r²SCAN+rVV10 search for saddles and their ends in the DFT code, with the learned potential PET-MAD choosing the steps (112 atoms): 1,262 s on 16 vCPUs (AMD EPYC).", "search for the lowest product with the learned potential PET-MAD and D3(BJ) (112 atoms): 372 s on 16 vCPUs (Intel Xeon).", "rev-vdW-DF2 single point of a molecule in the DFT code, with a search for lower electronic states (4 atoms): 13 s on 8 vCPUs (AMD EPYC).", "RPBE single point of a molecule in the DFT code, with a search for lower electronic states (4 atoms): 8 s on 8 vCPUs (AMD EPYC).", "HSE06-D3(BJ) single point of a molecule in the DFT code, with a search for lower electronic states (4 atoms): 15 s on 8 vCPUs (AMD EPYC).", "ωB97M-V single point of a molecule in the DFT code, with a search for lower electronic states (4 atoms): 36 s on 8 vCPUs (AMD EPYC).", "rev-vdW-DF2 single point, with a search for lower electronic states (108 atoms): 36 s on 16 vCPUs (AMD EPYC).", "RPBE single point, with a search for lower electronic states (108 atoms): 25 s on 16 vCPUs (AMD EPYC).", "HSE06-D3(BJ) single point, with a search for lower electronic states (108 atoms): 17 s on one H200.", "ωB97M-V single point, with a search for lower electronic states (108 atoms): 36 s on one H200.", "rev-vdW-DF2 single points on 3 structures in the DFT code, with a search for lower electronic states (112 atoms): 242 s on 16 vCPUs (AMD EPYC).", "RPBE single points on 3 structures in the DFT code, with a search for lower electronic states (112 atoms): 149 s on 16 vCPUs (AMD EPYC).", "HSE06-D3(BJ) single points on 3 structures in the DFT code, with a search for lower electronic states (112 atoms): 62 s on one H200.", "ωB97M-V single points on 3 structures in the DFT code, with a search for lower electronic states (112 atoms): 148 s on one H200.", "r²SCAN+rVV10 force constants by finite differences in the DFT code, 4 runs (108 to 112 atoms): 312 to 1,027 s each on 16 vCPUs (AMD EPYC).", "r²SCAN+rVV10 force constants by finite differences in the DFT code (4 atoms): 59 s on 8 vCPUs (AMD EPYC)."]}